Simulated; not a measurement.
{"formula": "UI2Cl", "space_group": "Cmcm", "property": "refractive index and optical absorption", "method": {"name": "r²SCAN+rVV10 by independent particles, moved to HSE06's gap, without excitons, local fields, phonons or spin–orbit coupling", "program": "dft", "known_error": "We have no test on magnets, and in our tests on 54 other crystals with direct gaps over 1.2 eV, it missed the refractive index measured below the gap by 3% on average."}, "notes": ["Spin–orbit coupling, which is left out, splits a partly filled f shell, and may change the gap and this spectrum markedly.", "The onsets share the error of HSE06's gap. We have no test on such magnets, and in our tests on four magnetic dioxides of actinides HSE06 missed the measured gap by 0.3 eV on average.", "Coordinates of k are in the reciprocal axes of the conventional cell.", "The remaining notes are on the crystal's structure and ground state.", "A partly filled 5f shell has several states in r²SCAN, and a calculation can end in one that is up to 0.1 eV per atom above the lowest, with another gap and another ranking of the magnetic orders.", "The ground state's moments on uranium are the spins alone, without the orbital moments that spin–orbit coupling brings. The real moments on uranium, and their order, may be quite different, or they may vanish.", "r²SCAN puts the filled 5f levels of uranium too high and the empty ones too low, so the real gap may be much wider than r²SCAN's, as it was by 1.5 to 2 eV in our tests of three dioxides.", "With spin–orbit coupling a gap in r²SCAN+rVV10 is usually too narrow, so it needn't be nearer the real one than the gap without.", "r²SCAN+rVV10 can choose the wrong magnetic order, or give one to a crystal that really has none."], "caution": "The crystal's structure or ground state is in some doubt; see the notes after the results.", "structure": {"cell": {"a": 4.184, "b": 13.682, "c": 9.779}, "sites": [["U", "4c", 0, 0.2384, 0.25], ["I", "8f", 0, 0.137, 0.562], ["Cl", "4c", 0, 0.6054, 0.25]], "relaxed_in": "r²SCAN+rVV10", "starting_structure": "a calculated one from the Alexandria database"}, "values": {"refractive_index_at_long_wavelengths": 2.21, "electronic_permittivity": 4.92, "refractive_index_at_589_nm": 2.02, "refractive_index_at_589_nm_by_polarisation": {"along a": 1.55, "along b": 2.11, "along c": 2.41}, "birefringence_at_long_wavelengths": 0.331, "birefringence_at_589_nm": 0.866, "abbe_number": null, "onset_of_direct_absorption_at_1_per_μm_eV": 1.77, "onset_above_band_gap_eV": 0.04, "onset_of_direct_absorption_at_10_per_μm_eV": 1.96, "direct_absorption_at_589_nm_per_μm": 11, "efficiency_of_an_ideal_solar_cell_0.5_μm_thick_by_direct_absorption_percent": 26.7}, "ground_state": {"method": "r²SCAN+rVV10", "program": "dft", "energy_above_hull_meV_per_atom": 16, "magnetic_order": "ferromagnetic", "kind_of_order_is_decided_in_this_method": false}, "notes_on_the_results": {"notes": ["Every transition is moved up by 1.13 eV, which makes the least direct gap 1.74 eV, as in HSE06. That is also its band gap, to within 0.02 eV.", "The transition across r²SCAN+rVV10's least direct gap, at the zone-boundary point k = (0, 1, 0), is forbidden or nearly so: its Kane energy 2|p|²/m is under 0.01 eV. The first transition at that point whose mean Kane energy is 1 eV or more lies 2.74 eV higher.", "Some polarisation reaches 1 per μm at 1.76 eV, and at 2.80 eV all of them do, a spread of 1.04 eV. By axis, it is first reached at 1.76 eV along a, 2.80 eV along b and 2.22 eV along c.", "Up to 9 eV, the mean ε₂, smoothed by 0.1 eV, has peaks of 2.4 at 2.0 eV, 1.1 at 2.6 eV and 8.3 at 7.4 eV.", "Light of 589 nm lies above the direct gap, so the index there is the real part of a complex one, which we haven't tested and which can change fast with the wavelength. The mean index doesn't rise from 656 nm to 486, where it is 2.62 and 2.30, so it has no Abbe number.", "The mean indices, the absorption, its onsets and the efficiency are from n and k averaged over the three principal polarisations, whose permittivities are the eigenvalues of the complex tensor. The electronic permittivity is the mean of those eigenvalues in the static limit, and so needn't be the mean index squared. At 589 nm the three polarisations have indices of 1.55, 2.11 and 2.41, and coefficients 4πk/λ of 32, 0.13 and 0.59 per μm. Where the polarisations differ much, a real film or powder can be far from their mean, depending on its grains' size and orientation. Strong transitions at lower photon energies push at least one polarisation's ε₁ near or below zero there. Local fields and those transitions' lifetimes would move and weaken that resonance, so the values at this wavelength are only rough.", "Sunlight (AM1.5G) offers 21.6 mA/cm² above the band gap of 1.73 eV, of which a film 500 nm thick on a mirror, with no reflection at its front, absorbs 20.3. With only the radiative loss of a perfect absorber with that gap, a film's efficiency would be 26.7%. That is as uncertain as the absorption near the edge.", "The shift exceeds the gap that it corrects, so the strength of the absorption near the edge is uncertain. Where that absorption is strong, the index is uncertain too, even at long wavelengths. In a magnet one shift for all transitions is crude, and those within an ion's own shell, which colour many such crystals, are missing. Local fields would lower the index and the absorption most for light polarised perpendicular to its layers. In our tests on four layered semiconductors, that index less the one within the layers was 0.2 to 0.6 too high, so a large birefringence may be half the real one, and a small one many times too small or of the wrong sign. With uranium, spin–orbit coupling could lower the edge by anything from almost nothing to about 1.2 eV, and no value from this spectrum is corrected for that. If p, d or f levels of uranium and I form a band edge, spin–orbit coupling mixes them, which can brighten a weak or forbidden transition, though not one that parity forbids, and can shrink the spread between polarisations. r²SCAN+rVV10 misplaces the f levels of uranium, so the transitions from or to them are unreliable.", "The remaining notes are on the crystal's structure and ground state.", "The magnetic order is undecided, since the lowest states are too close to rank with confidence.", "A run with spin–orbit coupling can settle in several states, so it was started both afresh and from the saved density of a run without the coupling. The start from the density gives the values with the coupling, since it ended 24 meV per uranium atom below the fresh start, which had a gap of 0.91 eV. These starts can't rule out a still lower state. Each run that read the density was on the DFT code, and its time includes a repeat of the run that saved it."]}, "run_times": {"this_property": ["HSE06 single point with band energies, 2 runs (8 atoms, 45 k-points, bands at 5 k-points, spin-polarised): 2.5 to 3.4 min each on 16 vCPUs (AMD EPYC).", "PBEsol+U single point, 2 runs (8 atoms, 12 k-points, spin-polarised): 10 to 11 s each on 4 vCPUs (AMD EPYC).", "PBEsol+U search for the lowest filling of the orbitals (8 atoms, 12 k-points, spin-polarised, light settings): 8 s on 4 vCPUs (AMD EPYC).", "r²SCAN+rVV10 single point with independent-particle optics, 2 runs (8 atoms, 192 k-points, spin-polarised): 67 s (1 k-point for the optics, 38 empty bands) and 11 min (73 empty bands, k·p interpolation between the k-points) on 16 vCPUs (Intel Xeon).", "Together these used 4.7 vCPU-hours."]}}